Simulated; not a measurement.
{"film": "amorphous WO₃", "gas": "N₂", "method": "Plane-wave PAW DFT in VASP 6.6.1, at Γ, in fixed periodic cells with one neutral molecule or atom of the gas. The learned potential PET-MAD-S 1.6, with D3, proposed the sites and paths, and chose the optimiser's steps. Any structure here was then relaxed on r²SCAN+rVV10's own forces, with a cutoff of 400 eV and VASP's standard PAW datasets for most non-metals. Those settings also gave the vibrations, and leave multiple bonds such as N₂'s about 1% too long. Energies are single points at those structures, with more accurate datasets and a cutoff of 600 eV, in r²SCAN+rVV10, rev-vdW-DF2, PBE0-D3(BJ) and r²SCAN. The last lacks long-range dispersion, and any of them may prefer another site or path than the first's. Spin is assumed to be absent. Energies have no zero-point or thermal term, unless they say so.", "cells": "The film is modelled by 6 periodic cells, with no surface, which were chosen from 7 for a low energy and a wide gap. First the learned potential PET-MAD-S 1.6 quenched them from the melt at a median of about 70 K/ps, with springs to keep hot anions from pairing. r²SCAN, in an earlier build of our DFT code, then aged each by keeping whichever of over 100 local disturbances lowered it, and r²SCAN+rVV10 relaxed it to zero stress. The cells that are wide enough to use are open ones, with large voids and many terminal O. This case tried 3 of them, with their atoms relaxed again in VASP.", "check_against_measurements": "This case has no verdict of its own. r²SCAN+rVV10's medians, with zero-point energy, were compared with measurements by marks that were set beforehand. For He, Ne, H₂, O₂, Ar and N₂ in plain, melt-quenched amorphous SiO₂ they're 0.07 eV from silica glass's heats of solution on average, and five bind too strongly. That passes the mark of 0.1 eV, but is 64% of their mean size, so it shows little more than that they're small. SiO₂ of ordinary density that was built by bond switching does the same.", "known_errors": "These are in r²SCAN+rVV10, with percentages of the values' mean size. A case's cells scatter by 0.12 eV (33%) on average, as a standard deviation, so a median of five is itself rough. In cells of 22 films, nearly all of light elements, eight k-points, relaxing at the final settings, or single points in a second code (our DFT code) each moved the value by at most 0.006 eV (under 2%) on average, as did eight copies of the cell with one molecule, in the learned potential. A harder search from another seed found a site more than 0.05 eV lower in 1 of 30 cells, by 0.38 eV (57% of that one).", "film_alone": {"atoms_in_a_cell": {"O": 81, "W": 27}, "density_g_per_cm3": 4.88, "median_gap_at_Γ_eV": {"r²SCAN+rVV10": 2.69, "rev-vdW-DF2": 2.37, "PBE0-D3(BJ)": 4.42, "r²SCAN": 2.69}}, "definitions": "A cell's energy of solution is that of moving one molecule or atom from the vacuum to the lowest site found in that cell, and is negative where it binds. The gas has to stay whole, with no new covalent bond, though it may bind to a metal's ion, and H₂O, NH₃, HF and H₂ to any cation. The potential relaxed it from dozens of starts in each cell, and r²SCAN+rVV10 from the lowest few of those. A real film also has rare sites that cells so small lack, which could hold the first of a gas more tightly. The gas's vibrations are harmonic, with the film held. One whose force constant is negative or under 0.05 eV/Å² is listed as soft, and is raised to that wherever it's used. The film's strain energy is that of its atoms as they stand, with the gas taken away, minus the relaxed film's. Two of the film's atoms count as bonded up to 0.33 Å beyond their covalent radii's sum, but not a metal to a metal, Si or Ge, nor two cations that only share an edge. A bond is listed as broken or made only if their distance also changes by more than 0.5 Å.", "cells_with_a_value": 3, "free_gas_in_r²SCAN+rVV10": {"bonds_Å": [1.111], "wavenumbers_per_cm": [2500]}, "median_energy_of_solution_eV": {"r²SCAN+rVV10": -0.33, "rev-vdW-DF2": -0.26, "PBE0-D3(BJ)": -0.31, "r²SCAN": -0.11}, "methods_with_dispersion_agree": {"on_the_sign": true, "spread_eV": 0.07, "as_a_percent_of_r²SCAN+rVV10's": 21}, "r²SCAN+rVV10's_median_with_the_gas's_zero-point_energy_eV": -0.3, "by_cell": {"cell 1": {"energy_above_the_free_gas_eV": {"r²SCAN+rVV10": -0.33, "rev-vdW-DF2": -0.26, "PBE0-D3(BJ)": -0.31, "r²SCAN": -0.11}, "r²SCAN+rVV10": {"zero-point_energy_above_the_free_gas's_eV": 0.03, "gas's_wavenumbers_per_cm": [30, 70, 90, 110, 200, 2500], "gas's_bonds_Å": [1.111], "nearest_contacts_Å": "N···O 2.84, N···O 2.85, N···W 2.96, N···O 3.15, N···O 3.16, N···O 3.16", "gas's_Bader_charge": 0.0, "from_its_centre_to_the_untouched_film's_nearest_atom_Å": 2.98, "film's_largest_move_Å": "O 0.17", "film's_strain_energy_eV": 0.04, "film's_bonds_changed": "none", "gas's_atoms_from_its_centre_Å": "N 0.49 -0.13 0.22; N -0.49 0.13 -0.22", "film's_atoms_within_4_Å_of_that_centre": "O -2.18 -1.96 0.73; O -1.00 2.09 -2.22; O 1.37 2.75 -1.06; O 1.88 2.32 1.65; W -2.60 1.39 -1.87; O -2.78 2.30 -0.07; O 0.57 -1.51 -3.28; O -3.60 0.07 -0.83; O 0.24 1.25 3.56; O 1.37 1.37 -3.30; O -2.36 -0.10 -3.04; O -1.35 -3.06 -1.93; O -2.09 -0.57 3.28; O -2.27 1.89 2.65"}}, "cell 2": {"energy_above_the_free_gas_eV": {"r²SCAN+rVV10": -0.33, "rev-vdW-DF2": -0.22, "PBE0-D3(BJ)": -0.18, "r²SCAN": -0.11}, "r²SCAN+rVV10": {"zero-point_energy_above_the_free_gas's_eV": 0.05, "gas's_wavenumbers_per_cm": [60, 120, 150, 190, 240, 2510], "gas's_bonds_Å": [1.111], "nearest_contacts_Å": "N···W 2.66, N···O 2.77, N···O 2.80, N···O 2.83, N···O 2.90, N···O 2.91", "gas's_Bader_charge": 0.02, "from_its_centre_to_the_untouched_film's_nearest_atom_Å": 2.48, "film's_largest_move_Å": "W 0.53", "film's_strain_energy_eV": 0.12, "film's_bonds_changed": {"made": {"W–O": 1}}, "gas's_atoms_from_its_centre_Å": "N -0.23 0.10 0.49; N 0.23 -0.11 -0.49", "film's_atoms_within_4_Å_of_that_centre": "O -1.95 -1.91 -0.40; O 1.89 2.06 -0.05; O -0.19 -1.59 2.76; W -1.19 0.07 2.97; O -2.14 0.74 -2.32; O -2.56 -0.75 2.01; O -0.33 3.14 1.14; O 0.45 1.01 3.17; O -2.86 2.15 -0.02; O -2.01 1.70 2.51; W 1.46 3.29 1.05; W -2.98 -2.27 0.90; O 3.85 -0.40 -0.35"}}, "cell 3": {"energy_above_the_free_gas_eV": {"r²SCAN+rVV10": -0.4, "rev-vdW-DF2": -0.33, "PBE0-D3(BJ)": -0.37, "r²SCAN": -0.19}, "r²SCAN+rVV10": {"zero-point_energy_above_the_free_gas's_eV": 0.04, "gas's_wavenumbers_per_cm": [60, 80, 120, 180, 230, 2510], "gas's_bonds_Å": [1.111], "nearest_contacts_Å": "N···W 2.62, N···O 2.78, N···O 2.80, N···O 3.01, N···O 3.02, N···O 3.15", "gas's_Bader_charge": 0.02, "from_its_centre_to_the_untouched_film's_nearest_atom_Å": 3.02, "film's_largest_move_Å": "O 0.18", "film's_strain_energy_eV": 0.09, "film's_bonds_changed": "none", "gas's_atoms_from_its_centre_Å": "N -0.38 0.16 -0.37; N 0.38 -0.16 0.37", "film's_atoms_within_4_Å_of_that_centre": "W 2.00 -0.84 2.31; O 0.36 -0.81 3.07; O -2.38 1.21 1.82; O 3.14 -0.61 0.61; O 2.28 0.98 2.42; O 1.79 -2.54 1.58; O 0.14 2.48 2.52; O -3.39 -1.06 0.19; O -0.85 -3.19 1.33; O 0.77 3.45 -0.83; O -2.51 -1.13 -2.49"}}}, "notes_on_the_results": {"doubts": ["At cell 2's lowest site, the film has settled 0.07 eV below its first form, even with the gas taken out, so that energy counts from the settled film."]}, "run_times": ["r²SCAN+rVV10 relaxation and vibrations of the free gas, in VASP (2 atoms): 443 s on 16 vCPUs (Intel Xeon).", "single points in r²SCAN+rVV10, then rev-vdW-DF2, then r²SCAN, then PBE0-D3(BJ), in VASP, 11 runs (2 to 110 atoms): 156 to 8,681 s each on 16 vCPUs (AMD EPYC, Intel Xeon).", "r²SCAN+rVV10 relaxation of the film alone, in VASP, 4 runs (108 atoms): 935 to 4,191 s each on 16 vCPUs (AMD EPYC, Intel Xeon).", "the search for sites and paths with the learned potential PET-MAD-S 1.6, 3 runs (110 atoms): 3,429 to 5,053 s each on 16 vCPUs (AMD EPYC, Intel Xeon).", "r²SCAN+rVV10 relaxation of the gas at a site, in VASP, 12 runs (110 atoms): 647 to 7,995 s each on 16 vCPUs (AMD EPYC, Intel Xeon).", "r²SCAN+rVV10 search for the saddle at a top, in VASP, 48 runs (110 atoms): 1,714 to 21,936 s each on 16 vCPUs (AMD EPYC, Intel Xeon).", "r²SCAN+rVV10 relaxations from both sides of the highest top, in VASP, 3 runs (110 atoms): 3,285 to 3,950 s each on 16 vCPUs (AMD EPYC, Intel Xeon).", "single points in r²SCAN+rVV10, in VASP, 6 runs (108 atoms): 555 to 1,498 s each on 16 vCPUs (AMD EPYC, Intel Xeon).", "r²SCAN+rVV10 vibrations of the gas in the held film, in VASP, 6 runs (110 atoms): 1,635 to 2,503 s each on 16 vCPUs (AMD EPYC, Intel Xeon)."]}